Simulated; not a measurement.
{"material": "amorphous Si₆₆La₃₄ oxynitride with 26% N", "nominal_atomic_percent": {"La": 12.98, "N": 16.07, "O": 45.75, "Si": 25.2}, "how_its_cells_were_made": "The learned potential PET-MAD-S 1.6 cooled 6 melts of about 99 atoms (starting temperature 3800 to 4100 K) at 83 to 91 K/ps, with its pressure corrected to DFT's, to 45% of their starting temperature, and then to 300 K in a few ps. VASP, in r²SCAN+rVV10 without spin, then relaxed each glass's atoms and volume at 0 K. Springs kept the hot anions from pairing. So fast a quench leaves more disorder than a real glass has, and the composition may really crystallise or unmix.", "cell": "Number 5 of 6. One cell's values scatter about the glass's.", "atoms_in_the_cell": {"La": 12, "N": 16, "O": 44, "Si": 25}, "structure": {"method": "A learned potential's quench, last relaxed in r²SCAN+rVV10 by our DFT code.", "cubic_cell_side_angstrom": 10.943, "positions_angstrom": {"La": [[0.96, 3.26, 5.4], [9.27, 9.53, 5.89], [5.6, 5.96, 3.96], [8.27, 10.85, 0.85], [7.12, 1.51, 4.42], [1.11, 8.32, 0.62], [7.52, 4.8, 7.92], [4.26, 0.03, 6.13], [6.01, 9.31, 9.32], [1.31, 1.69, 0.58], [5.28, 5.57, 10.79], [1.64, 7.73, 4.31]], "N": [[0.74, 6.1, 10.82], [9.87, 4.16, 1.52], [3.8, 1.07, 2.42], [5.94, 8.12, 2.72], [5.78, 10.4, 1.01], [7.44, 4.02, 10.89], [5.17, 1.04, 8.73], [10.41, 1.36, 2.21], [5.63, 2.17, 0.27], [7.78, 2.26, 2.14], [2.96, 10.6, 8.19], [0.53, 6.1, 7.98], [2.31, 3.9, 7.31], [9.64, 4.82, 6.24], [1.38, 5.74, 5.67], [5.1, 8.62, 7.03]], "O": [[7.42, 2.36, 8.59], [9.41, 0.83, 7.55], [3.87, 7.14, 5.1], [2.48, 1.59, 4.75], [3.22, 5.18, 10.06], [0.73, 1.91, 7.72], [2.91, 9.9, 4.33], [4.92, 7.95, 0.11], [7.14, 0.45, 6.62], [0.13, 6.94, 2.45], [0.81, 4.61, 3.24], [10.9, 0.65, 9.92], [8.64, 6.35, 0.7], [5.52, 3.92, 8.95], [7.78, 8.76, 10.9], [10.39, 7.56, 5.78], [3.41, 6.4, 7.6], [2.14, 4.0, 1.15], [9.75, 7.54, 9.61], [2.74, 2.09, 9.41], [3.22, 3.7, 3.51], [7.73, 8.54, 7.5], [7.12, 6.67, 9.49], [10.79, 10.19, 4.21], [6.46, 6.31, 6.41], [2.35, 8.56, 6.72], [5.65, 10.44, 4.33], [10.25, 9.71, 1.55], [4.99, 2.17, 4.72], [9.54, 4.98, 9.63], [3.49, 0.36, 10.88], [1.5, 10.66, 2.19], [1.0, 3.64, 9.83], [7.76, 10.88, 9.35], [7.15, 8.35, 5.03], [5.81, 4.36, 2.05], [3.01, 6.17, 2.59], [7.96, 10.21, 3.41], [9.18, 5.58, 3.66], [1.58, 8.6, 9.41], [3.49, 9.22, 1.88], [7.28, 4.08, 4.99], [9.52, 3.05, 4.11], [0.37, 10.15, 7.6]], "Si": [[9.4, 2.7, 2.42], [2.34, 4.74, 2.61], [3.62, 0.72, 9.24], [10.77, 6.1, 6.38], [8.83, 4.46, 4.81], [3.78, 7.65, 6.64], [3.67, 2.15, 3.81], [5.89, 2.42, 9.43], [7.82, 0.86, 8.04], [4.78, 0.8, 0.94], [1.73, 2.97, 8.51], [10.43, 5.47, 2.59], [8.31, 7.36, 10.39], [5.1, 8.86, 1.44], [1.81, 4.86, 10.67], [10.84, 0.62, 8.32], [6.69, 3.22, 1.22], [10.71, 6.19, 9.47], [6.59, 7.92, 6.55], [6.63, 9.29, 3.74], [1.81, 9.41, 8.07], [8.88, 4.77, 0.23], [10.83, 10.71, 2.7], [3.02, 10.47, 2.85], [2.05, 5.55, 7.26]]}}, "density": {"method": "The volume that VASP's r²SCAN+rVV10 gave after the learned potential's quench.", "known_error": "It was 4% from the measured density (root mean square) in 45 oxide glasses and dense films.", "g_per_cm3": 4.18}, "thermal_conductivity": {"method": "Calculated by the harmonic theory of Allen and Feldman, in r²SCAN+rVV10 without spin, by our plane-wave PAW DFT code. That relaxed the cell's atoms again at its volume, to 0.003 eV/Å, and found its force constants by perturbation theory, at 500 eV and Γ. They were interpolated to 4×4×4 wavevectors, with the long-ranged forces of the Born charges. A mode's diffusivity sums its couplings to the others by the heat flux, and we gave that sum's delta function a Gaussian's standard deviation of 1.4 meV, which is four spacings of the lower half of the modes. The modes have Bose–Einstein statistics, and the structure is frozen at every temperature. Anharmonicity, the long free paths of sound waves, any electrons' heat and a film's interfaces are left out.", "known_error": "It usually reads low, and it failed its check on films. For about 55 bulk oxide glasses at room temperature, it gave a median 0.8 of the measured value, and 0.65 to 1.1 for eight in ten. About a quarter of those were measured as diffusivities, which we multiplied by our own heat capacities. For 19 oxide and nitride films the median was 0.8 too, but that range was 0.5 to 1.6, and it predicted the changes between one laboratory's films no better than assuming none. In–Zn and In–Ga–Zn oxides read 0.45 to 0.75, and no oxide of Hf or Zr could be checked. Other temperatures are nearly unchecked, and the cold values can be much lower still, as Si₃N₄'s was at 100 K.", "at_300_k_w_per_m_k": 0.678, "along_x_y_and_z_at_300_k_w_per_m_k": [0.745, 0.652, 0.636], "by_temperature_w_per_m_k": {"100 K": 0.332, "150 K": 0.461, "200 K": 0.555, "250 K": 0.625, "300 K": 0.678, "400 K": 0.749, "500 K": 0.794, "600 K": 0.822}}, "dielectric_response": {"method": "Perturbation theory in r²SCAN+rVV10 by our DFT code, on a shifted 2×2×2 mesh, with the ions' part from the harmonic modes at Γ. One soft mode can dominate that part in a cell.", "known_error": "These weren't themselves checked against measurements. In 356 oxide cells both constants were a median 2% above those of a method in VASP, whose static constant erred by about 25% against measured oxides. That one was 1.6 to 1.8 times too high for five of nine films with much La or Zr, and only 0.4 to 0.6 of the four highest measured constants, those of Nb₂O₅, SrTa₂O₆, LaLuO₃ and a bismuth borate.", "electronic_dielectric_constant": 3.46, "static_dielectric_constant": 13.0, "mean_born_charges_e": {"La": 4.06, "N": -2.39, "O": -2.05, "Si": 3.18}}, "run_times": ["r²SCAN+rVV10 relaxation, perturbation theory with a field and Allen–Feldman sums in our DFT code (97 atoms): 386 s on 16 vCPUs (AMD EPYC)."]}